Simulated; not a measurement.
{"formula": "Ra2ZnF6", "space_group": "I4/mmm", "property": "orbital make-up of the electronic states", "method": {"name": "r²SCAN, with Löwdin's projections of the states", "program": "our DFT code", "known_error": "In our tests on 61 crystals, our DFT code and VASP agreed within 0.05 eV on a centre and 1 point on a share nine times in ten, but another choice of orbitals often changes a share by 10 to 60% of itself, and typically moves a centre by 0.1 eV, or by 0.3 for an early metal's d and 0.7 for a metal's p."}, "notes": ["Our DFT code projects the states on free atoms' orbitals, made orthogonal by Löwdin's method, and our own script averages over energy, so counts and shares are approximate.", "A shell's centre is the mean energy of the middle 80% of its filled states, over all its element's atoms, and its marks are the means around their 10% and 90% points. Its count includes its share of the bonds, so a formally empty shell has one too.", "What a shell has below the lowest energy that is counted, as in the 2s bands of N, O and F, is left out, so its count can be short.", "In our tests against measurement (in arXiv:1505.05245 and arXiv:2007.11150), r²SCAN put the d states of Zn and Cd 1.6 to 3.2 eV too high.", "Energies are from the valence-band top, and states are counted down to −12 eV, or −17 for Zn 3d. A shell may have gaps between its marks, so its centre is a mean and needn't be a level. Weight in a distant band can pull a mark far out, and the centre too.", "The shares of the highest filled and the lowest empty state are means over any states that are degenerate with them. Those within 0.3 eV can differ, since a flatter band nearby can outweigh that state.", "The empty d shell of Ra is projected on for the shares, and not for the counts.", "The d shell of Ra is wide enough to take in part of the neighbours' states, so its weight in the filled states can be too high.", "The values leave out spin–orbit coupling.", "The remaining notes are on the crystal's structure and ground state.", "Nearly all the compounds of Ra from which the hull is built are copies of like elements' compounds, so a missing competing phase is likelier than usual.", "The gap of a halide in r²SCAN is typically 25 to 35% too narrow, by our tests."], "caution": "Some of these results are doubtful; see the notes after them.", "values": {"filled_shells": {"Zn 3d": {"electrons_per_atom": 9.9, "centre_eV": -3.23, "lower_mark_eV": -4.6, "upper_mark_eV": -1.0}, "F 2p": {"electrons_per_atom": 5.8, "centre_eV": -2.04, "lower_mark_eV": -4.3, "upper_mark_eV": -1.0}}, "shares_within_0.3_eV_of_the_valence_band_top_percent": {"F 2p": 62, "Zn 3d": 37, "the rest": 1}, "shares_within_0.3_eV_of_the_conduction_band_bottom_percent": {"F 2p": 7, "Ra 6d": 2, "Zn 3d": 1, "the rest": 90}, "shares_of_the_highest_filled_state_percent": {"F 2p": 62, "Zn 3d": 36, "Ra 6d": 1, "the rest": 1}, "shares_of_the_lowest_empty_state_percent": {"F 2p": 5, "Ra 6d": 1, "Zn 3d": 1, "the rest": 93}}, "structure": {"cell": {"a": 4.198, "c": 16.321}, "sites": [["Ra", "4e", 0, 0, 0.3521], ["Zn", "2a", 0, 0, 0], ["F", "4c", 0, 0.5, 0], ["F", "4d", 0, 0.5, 0.25], ["F", "4e", 0, 0, 0.1181]], "relaxed_in": "r²SCAN", "starting_structure": "a guess, made by putting other elements into another crystal's structure, with its cell estimated from like compounds, by learned potentials and a fit to DFT's volumes"}, "ground_state": {"method": "r²SCAN", "program": "our DFT code", "energy_above_hull_meV_per_atom": 0, "magnetic_order": "none"}, "notes_on_the_results": {"notes": ["The rest of the states lies in shells that aren't named, such as most elements' outer s, or in no orbital, as between the atoms. At the conduction-band bottom it is so large that the named shells are a poor description. Most metals' empty p shells aren't projected on, so their neighbours' counts and shares take in part of that weight."]}, "run_times": {"this_property": ["Our DFT code, r²SCAN single point with density of states, 2 runs (9 atoms, 6×6×6 k-mesh, 14×14×14 k-mesh for the density of states): 9 to 14 s each on 16 vCPUs.", "Of these, the runs added for the analysis of the shells (methods run: r²SCAN) used 2.4 vCPU-minutes.", "Of these, the runs added for the analysis of the band edges (methods run: r²SCAN) used 3.7 vCPU-minutes.", "A calculation may also rest on runs that weren't added for it."]}}